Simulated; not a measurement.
{"formula": "GaPO4", "space_group": "I-4", "property": "Bader charges", "method": {"name": "r²SCAN, with Bader's analysis of the density", "program": "our DFT code", "known_error": "In our tests on over 100 crystals, our DFT code's and VASP's mean charges of an element differed by 0.01 e in the median, and by about 0.3 e at most, in perchlorates, where our DFT code's match a calculation with all the electrons."}, "notes": ["A Bader charge is not an oxidation state: in a salt it's usually smaller, and in an alloy it also counts how the atoms share the space.", "Our own script averages the atoms' charges, and gives any maximum of the density on a bond between two like atoms of a non-metal or metalloid to those atoms.", "The remaining notes are on the crystal's structure and ground state.", "The gap in r²SCAN is typically 20 to 30% too narrow, by our tests."], "caution": "The crystal's structure or ground state is in some doubt; see the notes after the results.", "structure": {"cell": {"a": 4.906, "c": 7.413}, "sites": [["Ga", "2a", 0, 0, 0], ["P", "2c", 0, 0.5, 0.25], ["O", "8g", 0.1365, 0.2793, 0.1344]], "relaxed_in": "r²SCAN", "starting_structure": "a calculated one from the Alexandria database"}, "values": {"mean_charges_e": {"Ga": 2.07, "P": 3.91, "O": -1.49}, "mean_basin_volumes_Å3": {"Ga": 8.8, "P": 2.8, "O": 18.3}}, "ground_state": {"method": "r²SCAN", "program": "our DFT code", "energy_above_hull_meV_per_atom": 7, "magnetic_order": "none"}, "notes_on_the_results": {"notes": ["The basins leave out 5% of the cell, where the density is under 0.001 electrons per bohr³.", "The remaining notes are on the crystal's structure and ground state.", "The crystal lies 7 meV per atom above another structure of this formula, a measured one (COD 1518035) in space group P3_121."]}, "run_times": {"this_property": ["Our DFT code, r²SCAN single point with Bader charges (6 atoms, 432 k-points): 9 s on 4 vCPUs (Intel Xeon)."]}}